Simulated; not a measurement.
{"formula": "KEuSiS4", "space_group": "P2_1", "property": "effective masses", "method": {"name": "r²SCAN without spin–orbit coupling or phonons, as the bare bands' conductivity masses, averaged over each edge's carriers at 300 K", "program": "The DFT code and BoltzTraP2 26.3.1", "known_error": "Our tests don't cover masses that fail their checks, or that are from a gap under 0.1 eV."}, "notes": ["Carrier masses, by BoltzTraP2 on the DFT code's bands in r²SCAN without spin–orbit coupling, whose gap is 0.06 eV. They are averaged over the carriers in all of a band edge's valleys at 300 K, with one relaxation time. Below, k is in the reciprocal axes of the conventional cell. The figures in these notes are only a guide, and aren't given as values.", "Values are capped at 50 mₑ. A heavier mass is only rough, and the interpolation's noise can make it far too light.", "The remaining notes are on the crystal's structure and ground state.", "r²SCAN puts Eu's filled 4f levels too high, which narrows the gap of a compound of divalent Eu or closes it, and its volume can be 5% too small. It also binds trivalent Eu too weakly, by about 0.6 eV for each Eu atom beyond its usual error, in our test against measurement.", "Beside the open 4f shell of trivalent Ce, Eu or Yb, the gap in r²SCAN usually opens at the 4f levels, and was 4 to 8 times too narrow in our tests on five oxides.", "r²SCAN can choose the wrong magnetic order, or give one to a crystal that really has none."], "caution": "Some of these results are doubtful; see the notes after them.", "values": {"electron_mass_mₑ": null, "hole_mass_mₑ": null}, "structure": {"cell": {"a": 6.569, "b": 6.721, "c": 8.583, "beta": 107.27}, "sites": [["K", "2a", 0.2308, 0, 0.4341], ["Eu", "2a", 0.2665, 0.0304, 0.9449], ["Si", "2a", 0.2822, 0.482, 0.1807], ["S", "2a", 0.0856, 0.4328, 0.9378], ["S", "2a", 0.0894, 0.4787, 0.3373], ["S", "2a", 0.4833, 0.7539, 0.772], ["S", "2a", 0.4654, 0.7469, 0.2064]], "relaxed_in": "r²SCAN", "starting_structure": "a measured one from the Crystallography Open Database"}, "ground_state": {"method": "r²SCAN", "program": "dft", "energy_above_hull_meV_per_atom": 0, "magnetic_order": "ferromagnetic", "kind_of_order_is_decided_in_this_method": false}, "notes_on_the_results": {"notes": ["Electrons, whose edge lies at a point near k = (0, 0.29, 0.5): 4.76 mₑ at 20° from the normal to the bc plane, 7.70 at 20° from c and 10.4 along b, with a harmonic mean of 6.88. Their density-of-states mass, that of one band with both spins which would hold as many carriers as all their valleys do, is 4.85 mₑ. At the edge's own wavevector, the next band of its spin lies 0.14 eV higher. Among the states within 0.1 eV of the edge, that vertical distance falls to zero. The other spin's edge lies about 3.71 eV higher.", "Holes, whose edge lies at Γ: 0.44 mₑ along b, 14.6 along a and 220 normal to the ab plane, with a harmonic mean of 1.28. Their density-of-states mass, that of one band with both spins which would hold as many carriers as all their valleys do, is 2.76 mₑ. At the edge's own wavevector, the next band of its spin lies 0.18 eV lower. Among the states within 0.1 eV of the edge, that vertical distance falls to about 0.09 eV. The other spin's edge lies about 0.20 eV lower.", "With a gap under 0.1 eV the masses are unsure, since a slight error in the levels could close it, or change a light mass greatly.", "The remaining notes are on the crystal's structure and ground state.", "Its Eu has a moment of about 6 μB, which marks it as trivalent, or nearly so. The real trivalent ion has no moment in its ground state, since its orbital moment, which is left out here, cancels its spin. r²SCAN also puts its one empty majority-spin 4f level at or just above the Fermi level, which closes any real gap or makes it far too narrow.", "The magnetic order is undecided, since the lowest states are too close to rank with confidence."]}, "run_times": {"this_property": ["r²SCAN single point with band energies, 7 runs (14 atoms, 240 k-points, spin-polarised): from 40 s (bands at 2 k-points) to 87 s (bands at 320 k-points) on 16 vCPUs (AMD EPYC), summing to 8.3 min.", "BoltzTraP2, band interpolation and Boltzmann transport (14 atoms, 11 bands, 799 irreducible k-points): 28 s on 4 vCPUs (Intel Xeon).", "Together these used 2.2 vCPU-hours."]}}